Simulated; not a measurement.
{"material": "an amorphous solid of 12.1% Na₂O, 13.5% K₂O, 15.9% BaO, 4.3% Al₂O₃, 54.2% P₂O₅ by moles", "nominal_atomic_percent": {"Al": 1.69, "Ba": 3.13, "K": 5.31, "Na": 4.75, "O": 63.86, "P": 21.27}, "how_its_cells_were_made": "The learned potential PET-MAD-S 1.6 cooled 6 melts of about 101 atoms (starting temperature 2800 to 3200 K) at 61 to 71 K/ps, with its pressure corrected to DFT's, to 45% of their starting temperature, and then to 300 K in a few ps. VASP, in r²SCAN+rVV10 without spin, then relaxed each glass's atoms and volume at 0 K. Springs kept the hot anions from pairing. So fast a quench leaves more disorder than a real glass has, and the composition may really crystallise or unmix.", "cell": "Number 4 of 6. One cell's values scatter about the glass's.", "atoms_in_the_cell": {"Al": 2, "Ba": 3, "K": 6, "Na": 5, "O": 64, "P": 21}, "structure": {"method": "A learned potential's quench, last relaxed in r²SCAN+rVV10 by our DFT code.", "cubic_cell_side_angstrom": 11.385, "positions_angstrom": {"Al": [[0.79, 0.46, 6.39], [4.63, 9.22, 5.78]], "Ba": [[4.45, 3.51, 9.46], [11.13, 1.3, 10.06], [9.91, 6.93, 3.08]], "K": [[8.03, 8.52, 9.66], [1.75, 8.5, 7.75], [4.47, 1.61, 4.88], [6.56, 0.64, 1.76], [2.14, 1.8, 1.72], [10.76, 6.29, 9.12]], "Na": [[10.07, 1.92, 2.42], [7.31, 0.51, 9.83], [2.0, 5.7, 0.36], [6.04, 7.27, 2.03], [6.69, 4.56, 4.15]], "O": [[6.71, 3.99, 10.51], [5.46, 7.37, 8.83], [8.72, 10.79, 8.44], [7.58, 10.32, 4.12], [0.9, 2.18, 6.14], [6.49, 1.81, 7.96], [5.28, 9.24, 4.05], [9.2, 0.84, 4.28], [6.55, 8.98, 6.02], [8.26, 10.46, 0.15], [6.63, 2.8, 5.57], [8.61, 2.74, 9.38], [5.53, 5.08, 2.07], [8.13, 2.18, 0.33], [4.52, 10.73, 6.76], [4.22, 5.42, 7.75], [2.11, 11.2, 7.34], [3.13, 4.73, 2.87], [7.93, 4.59, 7.83], [8.38, 5.55, 5.5], [9.26, 10.24, 5.96], [8.72, 2.39, 6.93], [1.44, 9.29, 3.23], [6.38, 6.25, 6.78], [11.07, 5.67, 0.49], [7.39, 0.47, 6.05], [3.68, 3.9, 0.64], [9.62, 9.29, 1.99], [1.04, 7.88, 10.28], [0.6, 2.6, 3.65], [4.61, 5.04, 4.92], [4.74, 2.72, 2.6], [9.67, 4.38, 2.18], [0.96, 10.41, 9.94], [2.57, 3.54, 5.0], [9.09, 4.47, 11.1], [2.97, 11.29, 3.53], [11.13, 3.12, 0.52], [10.77, 0.25, 7.37], [5.15, 0.97, 10.71], [3.92, 6.13, 10.44], [10.43, 3.86, 8.08], [3.82, 10.96, 9.11], [2.63, 1.4, 10.44], [3.44, 10.71, 0.18], [2.89, 9.36, 5.22], [0.28, 4.49, 5.29], [8.64, 6.97, 7.67], [4.31, 7.7, 6.67], [5.57, 9.63, 1.17], [1.11, 9.48, 0.85], [4.21, 8.59, 10.63], [1.35, 7.15, 2.0], [3.78, 1.64, 7.57], [10.58, 9.13, 7.78], [10.47, 0.06, 0.89], [3.32, 8.68, 1.62], [2.23, 5.99, 4.81], [7.41, 7.84, 3.8], [6.21, 7.15, 11.18], [11.38, 6.99, 5.17], [0.9, 10.89, 4.94], [1.24, 5.95, 7.17], [10.37, 9.21, 10.99]], "P": [[2.15, 10.29, 4.27], [1.75, 8.55, 1.91], [4.26, 9.42, 0.57], [5.02, 6.62, 7.46], [3.57, 0.18, 7.63], [8.01, 3.37, 10.82], [3.25, 4.88, 4.4], [3.78, 0.45, 10.44], [9.6, 10.2, 0.79], [4.99, 7.14, 10.35], [6.74, 8.97, 4.5], [9.01, 3.47, 8.03], [0.88, 5.95, 5.74], [9.83, 10.38, 7.52], [1.01, 3.13, 4.96], [10.35, 4.4, 0.82], [8.46, 11.24, 5.07], [7.16, 1.95, 6.66], [0.54, 9.21, 10.71], [7.96, 5.95, 6.86], [4.44, 4.05, 1.93]]}}, "density": {"method": "The volume that VASP's r²SCAN+rVV10 gave after the learned potential's quench.", "known_error": "It was 4% from the measured density (root mean square) in 45 oxide glasses and dense films.", "g_per_cm3": 2.8}, "thermal_conductivity": {"method": "Calculated by the harmonic theory of Allen and Feldman, in r²SCAN+rVV10 without spin, by our plane-wave PAW DFT code. That relaxed the cell's atoms again at its volume, to 0.003 eV/Å, and found its force constants by perturbation theory, at 500 eV and Γ. They were interpolated to 4×4×4 wavevectors, with the long-ranged forces of the Born charges. A mode's diffusivity sums its couplings to the others by the heat flux, and we gave that sum's delta function a Gaussian's standard deviation of 1.3 meV, which is four spacings of the lower half of the modes. The modes have Bose–Einstein statistics, and the structure is frozen at every temperature. Anharmonicity, the long free paths of sound waves, any electrons' heat and a film's interfaces are left out.", "known_error": "It usually reads low, and it failed its check on films. For about 55 bulk oxide glasses at room temperature, it gave a median 0.8 of the measured value, and 0.65 to 1.1 for eight in ten. About a quarter of those were measured as diffusivities, which we multiplied by our own heat capacities. For 19 oxide and nitride films the median was 0.8 too, but that range was 0.5 to 1.6, and it predicted the changes between one laboratory's films no better than assuming none. In–Zn and In–Ga–Zn oxides read 0.45 to 0.75, and no oxide of Hf or Zr could be checked. Other temperatures are nearly unchecked, and the cold values can be much lower still, as Si₃N₄'s was at 100 K.", "at_300_k_w_per_m_k": 0.463, "along_x_y_and_z_at_300_k_w_per_m_k": [0.402, 0.478, 0.511], "by_temperature_w_per_m_k": {"100 K": 0.308, "150 K": 0.37, "200 K": 0.411, "250 K": 0.441, "300 K": 0.463, "400 K": 0.496, "500 K": 0.518, "600 K": 0.532}}, "dielectric_response": {"method": "Perturbation theory in r²SCAN+rVV10 by our DFT code, on a shifted 2×2×2 mesh, with the ions' part from the harmonic modes at Γ. One soft mode can dominate that part in a cell.", "known_error": "These weren't themselves checked against measurements. In 356 oxide cells both constants were a median 2% above those of a method in VASP, whose static constant erred by about 25% against measured oxides. That one was 1.6 to 1.8 times too high for five of nine films with much La or Zr, and only 0.4 to 0.6 of the four highest measured constants, those of Nb₂O₅, SrTa₂O₆, LaLuO₃ and a bismuth borate.", "electronic_dielectric_constant": 2.33, "static_dielectric_constant": 6.56, "mean_born_charges_e": {"Al": 2.83, "Ba": 2.65, "K": 1.2, "Na": 1.13, "O": -1.5, "P": 3.31}}, "run_times": ["r²SCAN+rVV10 relaxation, perturbation theory with a field and Allen–Feldman sums in our DFT code (101 atoms): 572 s on 16 vCPUs (AMD EPYC)."]}